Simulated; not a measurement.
{"formula": "K2FeF4", "space_group": "I4/mmm", "property": "infrared spectrum", "method": {"name": "r²SCAN+U (U = 2.5 eV on Fe), from the harmonic vibrations at Γ and the Born charges, with those charges from Berry phases, and with the electronic permittivity in HSE06", "program": "dft", "known_error": "In our tests of r²SCAN on 200 measured infrared and Raman lines of 41 crystals, half of the frequencies were within 1.6% and nine in ten within 7%, soft ones worst, but no intensity was compared with a measurement; none of those tests was on a magnet."}, "notes": ["In our tests HSE06's electronic permittivity was 5% below the measured one in MnO, and 7 to 25% below PBEsol+U's in four oxides.", "By symmetry, the optical modes are 2A1g + 2Eg, seen in Raman spectra alone; 3A2u + 4Eu, seen in infrared spectra alone; and B2u, seen in neither.", "Only a few kinds of bond are examined in naming a mode's motion, so it may also stretch others.", "The magnetic order has less symmetry than the atoms, and the modes are averaged over its domains, so any splitting that it causes is left out.", "The lines are at their harmonic, transverse frequencies. Stability away from Γ wasn't calculated. Intensities are areas, averaged over directions and for a mole of the formula as it's written. A relative one has the largest as 100, and is null where symmetry forbids the line. Brackets give the direction of the field that is absorbed. Only the main shares of the kinetic energy are given.", "The remaining notes are on the crystal's structure and ground state.", "In our tests on five chlorides and bromides, the gap in r²SCAN with a U was up to 1.5 eV too narrow. We have tested no fluoride, whose gap may be several eV too narrow.", "r²SCAN+U can choose the wrong magnetic order, or give one to a crystal that really has none."], "caution": "Some of these results are doubtful; see the notes after them.", "structure": {"cell": {"a": 4.175, "c": 12.849}, "sites": [["K", "4e", 0, 0, 0.3584], ["Fe", "2a", 0, 0, 0], ["F", "4c", 0, 0.5, 0], ["F", "4e", 0, 0, 0.1565]], "relaxed_in": "r²SCAN+U (U = 2.5 eV on Fe)", "starting_structure": "a calculated one from the Materials Cloud three-dimensional crystals database, as copied in the data set Massive Atomic Diversity"}, "values": {"infrared_active_lines": 7, "strongest_line_cm-1": 425, "its_intensity_km_per_mol": 364, "total_intensity_km_per_mol": 1292, "highest_polar_longitudinal_frequency_cm-1": 484, "lines": [{"frequency_cm-1": 96, "symmetry": "Eu (⊥ c)", "relative_intensity": 71, "raman_active": false, "kinetic_energy": "F 49%, K 47%"}, {"frequency_cm-1": 96, "symmetry": "Eg", "relative_intensity": null, "raman_active": true, "kinetic_energy": "K 100%"}, {"frequency_cm-1": 123, "symmetry": "Eg", "relative_intensity": null, "raman_active": true, "kinetic_energy": "F 100%"}, {"frequency_cm-1": 160, "symmetry": "Eu (⊥ c)", "relative_intensity": 0, "raman_active": false, "kinetic_energy": "F 64%, Fe 20%, K 16%"}, {"frequency_cm-1": 168, "symmetry": "A2u (∥ c)", "relative_intensity": 28, "raman_active": false, "kinetic_energy": "K 62%, F 22%, Fe 16%"}, {"frequency_cm-1": 168, "symmetry": "B2u", "relative_intensity": null, "raman_active": false, "kinetic_energy": "F 100%"}, {"frequency_cm-1": 185, "symmetry": "A1g", "relative_intensity": null, "raman_active": true, "kinetic_energy": "K 100%"}, {"frequency_cm-1": 213, "symmetry": "Eu (⊥ c)", "relative_intensity": 60, "raman_active": false, "kinetic_energy": "F 69%, Fe 31%"}, {"frequency_cm-1": 248, "symmetry": "A2u (∥ c)", "relative_intensity": 15, "raman_active": false, "kinetic_energy": "F 71%, Fe 29%"}, {"frequency_cm-1": 388, "symmetry": "A1g", "relative_intensity": null, "raman_active": true, "kinetic_energy": "F 100%", "motion": "stretches Fe–F"}, {"frequency_cm-1": 393, "symmetry": "A2u (∥ c)", "relative_intensity": 80, "raman_active": false, "kinetic_energy": "F 71%, Fe 28%", "motion": "stretches Fe–F"}, {"frequency_cm-1": 425, "symmetry": "Eu (⊥ c)", "relative_intensity": 100, "raman_active": false, "kinetic_energy": "F 82%, Fe 18%", "motion": "stretches Fe–F"}]}, "ground_state": {"method": "r²SCAN+U", "program": "dft", "energy_above_hull_meV_per_atom": 0, "magnetic_order": "antiferromagnetic"}, "notes_on_the_results": {"notes": ["The second strongest line, at 393 cm⁻¹, is 80% as strong as the strongest, so a small error could make them change places.", "The Born charges, as means over directions and each element's atoms, are 1.17 for K, 2.14 for Fe and −1.12 for F. A line's dipole needn't follow from the mean Born charges, since their principal values run from −1.72 to −0.81 for F."]}, "run_times": {"this_property": ["r²SCAN+U finite-difference Γ-point phonons with their ground state (14 atoms, 48 k-points, spin-polarised): 94 s on 16 vCPUs (AMD EPYC).", "r²SCAN+U single point with Berry-phase polarisation, 8 runs (14 atoms, 4×4×4 k-mesh, spin-polarised): 14 to 29 s each on 4 vCPUs (AMD EPYC), summing to 3.3 min.", "r²SCAN+U single point with Berry-phase polarisation, 3 runs (14 atoms, 4×4×4 k-mesh, spin-polarised): 14 to 25 s each on 16 vCPUs (AMD EPYC), summing to 63 s.", "HSE06 single point (14 atoms, 16 k-points, spin-polarised): 71 s on 16 vCPUs (AMD EPYC).", "HSE06 DFPT permittivity and Born charges with their ground state (14 atoms, 16 k-points, further k-points of its own for the field's response, spin-polarised): 95 s on 16 vCPUs (AMD EPYC).", "Together these used 99 vCPU-minutes."]}}